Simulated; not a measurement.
{"formula": "CoInTiS3", "space_group": "P2_1/m", "property": "electric field gradients and quadrupole couplings", "method": {"name": "r²SCAN", "program": "dft", "known_error": "In our tests on 74 crystals, none a known magnet or with a U, 83 quadrupole couplings lay typically 10% from the measured ones, but small ones can be far off, and in four salts with nearly degenerate d orbitals Fe's Mössbauer splittings were mostly 1.6 to 3 times too large."}, "notes": ["The gradients are for atoms at rest. Vzz is the tensor's principal value of largest size. A coupling is the size of eQVzz/h, for the isotope's tabulated quadrupole moment Q (Stone, IAEA, INDC(NDS)-0833, 2021). A site's number counts its element's sites in the structure's order.", "Spin–orbit coupling is left out, which can move the gradients at and beside In. In our tests it moved some heavy elements' by next to nothing, and Bi's in Bi₂Se₃ by over half.", "The gradients are those of the magnetic state, whose order, uneven filling of the orbitals or slight distortion can give a site a gradient or an asymmetry that the structure's symmetry forbids. Where it makes a site's atoms differ, the largest is given. An NQR line leaves out the hyperfine field of that order, which would split it.", "The remaining notes are on the crystal's structure and ground state.", "A non-collinear magnetic order, of which none was calculated, may be lower.", "r²SCAN's large moments can open a gap in a chalcogenide or pnictide of Fe, Co or Ni that is really a metal, as FeSe is, though a real gap may also be over twice as wide.", "r²SCAN can choose the wrong magnetic order, or give one to a crystal that really has none.", "r²SCAN puts the magnetic metals Cr, Fe and Co too low in energy beside many of their compounds, so this crystal's energy above the hull may be too high."], "caution": "Some of these results are doubtful; see the notes after them.", "values": {"sites": {"Co": {"Vzz_1e21_V_per_m2": 1.76, "asymmetry": 0.85, "isotope": "59Co", "quadrupole_coupling_size_MHz": 17.9, "highest_NQR_line_MHz": 3.55}, "In": {"Vzz_1e21_V_per_m2": 6.66, "asymmetry": 0.96, "Vzz_axis": "at 85° to its shortest bond (to S)", "isotope": "115In", "quadrupole_coupling_size_MHz": 124, "highest_NQR_line_MHz": 19.1}, "Ti": {"Vzz_1e21_V_per_m2": -2.0, "asymmetry": 0.24, "isotope": "49Ti", "quadrupole_coupling_size_MHz": 12.0, "highest_NQR_line_MHz": 2.55}, "S1": {"Vzz_1e21_V_per_m2": 3.55, "asymmetry": 0.27, "isotope": "33S", "quadrupole_coupling_size_MHz": 5.95, "highest_NQR_line_MHz": 3.01}, "S2": {"Vzz_1e21_V_per_m2": -2.02, "asymmetry": 0.76, "isotope": "33S", "quadrupole_coupling_size_MHz": 3.39, "highest_NQR_line_MHz": 1.85}, "S3": {"Vzz_1e21_V_per_m2": -3.02, "asymmetry": 0.68, "isotope": "33S", "quadrupole_coupling_size_MHz": 5.07, "highest_NQR_line_MHz": 2.72}}}, "structure": {"cell": {"a": 7.755, "b": 3.497, "c": 10.031, "beta": 115.28}, "sites": [["Co", "2e", 0.0627, 0.25, 0.1158], ["In", "2e", 0.3269, 0.25, 0.7814], ["Ti", "2e", 0.7115, 0.25, 0.6643], ["S", "2e", 0.0783, 0.25, 0.3425], ["S", "2e", 0.5457, 0.25, 0.3847], ["S", "2e", 0.7686, 0.25, 0.9173]], "relaxed_in": "r²SCAN", "starting_structure": "a calculated one from the Alexandria database"}, "ground_state": {"method": "r²SCAN", "program": "dft", "energy_above_hull_meV_per_atom": 73, "magnetic_order": "antiferromagnetic"}, "notes_on_the_results": {"notes": ["By Löwdin's projections, In's p orbital along the axis of Vzz holds 0.29 electrons, and the two across it 0.39 each on average. These counts move charge from anions to cations, so they compare only between sites with like neighbours, and to about 0.03 electron. In our tests an imbalance of under 0.2 electron followed the gradient poorly.", "Where the asymmetry is near 1, Vzz's sign and axis say little.", "The remaining notes are on the crystal's structure and ground state.", "The crystal's relaxation moved far from the starting structure."]}, "run_times": {"this_property": ["r²SCAN single point with electric field gradients (12 atoms, 192 k-points, spin-polarised): 57 s on 16 vCPUs (AMD EPYC).", "r²SCAN single point (12 atoms, 192 k-points, spin-polarised): 68 s on 16 vCPUs (AMD EPYC).", "Together these used 33 vCPU-minutes."]}}